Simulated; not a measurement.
{"formula": "Ce2(CN2)N2", "space_group": "P-3m1", "property": "spin–orbit splittings at the band edges", "method": {"name": "r²SCAN with spin–orbit coupling", "program": "dft", "known_error": "In our tests on 11 semiconductors with no atom heavier than tellurium, r²SCAN's split-off energies were typically 5% under the measured ones (in Carrier and Wei, arXiv:cond-mat/0403409), while its gaps are usually too narrow, and its spin splittings have had only one test against measurement (Sakano et al., arXiv:1205.3005)."}, "notes": ["The bands, and so the gap, were made self-consistent with spin–orbit coupling, with no atom moved.", "The crystal has an inversion, which with time reversal keeps every level twofold, so no band's spins are split.", "The remaining notes are on the crystal's structure and ground state.", "The gap in r²SCAN is typically 20 to 30% too narrow, by our tests."], "values": {"r²SCAN_gap_without_the_coupling_eV": 1.22, "r²SCAN_gap_with_the_coupling_eV": 1.15, "valence_top_at": "K", "conduction_bottom_at": "Γ", "valence_spin_splitting_meV": 0, "valence_spin_splitting_coefficient_α_eV_Å": 0, "conduction_spin_splitting_meV": 0, "conduction_spin_splitting_coefficient_α_eV_Å": 0}, "structure": {"cell": {"a": 3.84, "c": 8.283}, "sites": [["Ce", "2d", "1/3", "2/3", 0.3258], ["C", "1a", 0, 0, 0], ["N", "2c", 0, 0, 0.1482], ["N", "2d", "1/3", "2/3", 0.6024]], "relaxed_in": "r²SCAN", "starting_structure": "a calculated one, made by putting other elements into a structure from the Materials Project or the Crystallography Open Database and relaxing it with the learned potential PET-OMat"}, "ground_state": {"method": "r²SCAN", "program": "dft", "energy_above_hull_meV_per_atom": 0, "magnetic_order": "none"}, "notes_on_the_results": {"notes": ["Without the coupling, neither edge is a threefold level that lies clear of the other bands, so no split-off energy is given."]}, "run_times": {"this_property": ["r²SCAN+SOC single point with band energies (7 atoms, 108 k-points, with a search for the band edges over many further k-points): 5 s on 16 vCPUs (AMD EPYC)."]}}